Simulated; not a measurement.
{"reaction": "Mo(PF3)6 → Mo(PF3)5 + PF3", "what": "Loss of PF3 from hexakis(trifluorophosphine)molybdenum as a neutral molecule, in the gas", "ligands": {"PF3": "trifluorophosphine"}, "about": "Each species is calculated as one uncharged molecule in vacuum, in its lowest form found, whatever its form in a real solid, liquid or vapour. Molecules are chosen to fill series, and some have never been made.", "series": ["Loss of PF3 from M(PF3)6 as a neutral molecule, in the gas", "Loss of PF3 from Mo(PF3)ₙ as a neutral molecule, in the gas"], "method": {"program": "The DFT code, in Gaussian basis sets, with all electrons and scalar relativity (X2C).", "structures": "Shapes, conformers and spins were searched with the learned potential OrbMol-v2. The lowest few of each spin were then relaxed in PBE0-D3(BJ), which also gave the harmonic vibrations. That used x2c-TZVPPall on C and H, and the energies' basis on other atoms.", "energies": "Single points on those structures, each with a search for lower electronic states, in x2c-TZVPPall (quadruple zeta from K on) with added diffuse functions, and with no counterpoise correction. Open shells are unrestricted, and so is a singlet where that lowers it. Each species has the spin that is lowest in ωB97M-V, which is the main method. ωB97M(2) is a double hybrid. Its second-order term can fail badly for a partly filled d shell, above all in the first row.", "thermal_terms": "An ideal gas at 1 bar, of rigid rotors with PBE0-D3(BJ)'s unscaled harmonic vibrations. The entropy of modes under about 100 cm⁻¹ is damped by Grimme's formula. Only one conformer counts, so entropies and free energies of floppy molecules are rough. All the methods share these terms, and the spin–orbit shift.", "charges_and_bond_orders": "Intrinsic charges and spin populations come from the DFT code's own form of intrinsic atomic orbitals, and bond orders are Wiberg–Mayer indices in similar orbitals.", "spin_orbit_coupling": "Its shift is that of self-consistent two-component PBE0, in a triple-zeta basis with spin–orbit core potentials on heavy atoms. A light degenerate radical has its first-order lowering instead, and a free F, Cl or Br atom has its hydride's shift plus that lowering (an atom's from the DFT code's built-in PBE atom)."}, "check_against_measurements": "On 25 measured binding enthalpies of neutral ligands (mostly CO on transition metals, and amines and ethers on group 13), ωB97M-V is off by a mean of 13 kJ/mol (12%), and misses the marks that were set beforehand. Its changes between like molecules are 52% off, and 23 of the 27 clear ones have the right sign. The other methods' mean errors are PBE0-D3(BJ) 14% (a miss), r²SCAN-D4 17% (a miss), ωB97M(2) 27% (a miss), CCSD(T) 9.9% on 18. CCSD(T)'s leaves out 2 cases with a free Cu atom or opposed spins, withheld by a rule made after this check showed that such values can be far off.", "check_of_the_search": "Of 139 random reactions that were searched again, with 2.5 times the effort and other random starts, 0 of 263 species and 2 of 32 saddles came out over 4 kJ/mol lower. The largest fall in a barrier was 41 kJ/mol (13%). The reaction enthalpies moved by a mean of 0.1 kJ/mol (0.04%). That leaves out 1 whose repeat hadn't ended.", "products_less_reactants": {"enthalpy_at_298_K_kJ_per_mol": {"ωB97M-V": 180.4, "PBE0-D3(BJ)": 188.4, "r²SCAN-D4": 182.4, "ωB97M(2)": 189.9}, "its_parts_kJ_per_mol": {"ωB97M-V electronic energy": 187.3, "spin–orbit shift": -0.1, "PBE0-D3(BJ) zero-point energy": -6.6, "heating to 298 K": -0.2}, "ωB97M-V_Gibbs_energy_at_1_bar_kJ_per_mol": {"298 K": 118, "500 K": 72, "700 K": 28}, "D3(BJ)_dispersion's_part_of_PBE0's_value_kJ_per_mol": 31.1}, "the_broken_bond_in_PBE0-D3(BJ)": {"ligand": "PF3", "distances_Å": {"Mo–P": 2.347}, "bond_order": 0.72, "relaxed_force_constant_N_per_m": 180, "ligand's_intrinsic_charge_e": 0.11, "ligand's_Bader_charge_e": -0.1, "electronic_energy_to_part_the_unrelaxed_fragments_kJ_per_mol": 213, "their_relaxation_afterwards_kJ_per_mol": {"the rest": -17, "the ligand": -1}}, "species": [{"species": "Mo(PF3)6", "name": "hexakis(trifluorophosphine)molybdenum", "formula": "F18MoP6", "spin": "singlet", "spins_tried": ["singlet", "triplet", "quintet"], "starts_relaxed": {"by the learned potential": 28, "by DFT, until clearly higher": 3}, "in_PBE0-D3(BJ)": {"bonds_to_the_centre": [{"ligand": "PF3", "count": 6, "distances_Å": {"Mo–P": 2.347}, "bond_order": 0.72, "relaxed_force_constant_N_per_m": 180, "ligand's_intrinsic_charge_e": 0.11}], "angles_degrees": {"P–Mo–P": [87, 89, 94, 175]}, "centre's_charge_e": {"intrinsic": -0.68, "Bader": 0.58}, "dipole_moment_D": 0.01, "highest_filled_level_eV": -7.93, "orbital_gap_eV": 6.47, "zero_point_energy_kJ_per_mol": 170.9, "entropy_at_298_K_J_per_mol_K": 776, "strongest_harmonic_infrared_bands_[cm⁻¹,km/mol]": [[499, 1017], [854, 954], [874, 88], [902, 509], [916, 2719]], "atoms_Å": "Mo 0.000 0.000 0.000; F 1.799 -2.439 1.562; P 0.496 -2.169 0.745; F -0.507 -2.853 1.726; F 0.631 -3.346 -0.266; F 0.088 2.025 2.697; P -0.439 0.636 2.216; F -1.902 0.781 2.729; F 0.119 -0.217 3.399; F -1.958 2.746 -0.014; P -0.653 2.161 -0.640; F 0.271 3.386 -0.372; F -0.986 2.468 -2.134; F 1.356 -1.749 -2.601; P 0.537 -0.477 -2.234; F 1.405 0.561 -3.015; F -0.596 -0.638 -3.294; F -2.377 -2.134 -1.088; P -2.190 -0.748 -0.392; F -3.143 0.075 -1.313; F -3.179 -0.974 0.789; F 2.802 1.937 -0.265; P 2.249 0.596 0.303; F 3.343 -0.347 -0.291; F 2.839 0.716 1.743"}}, {"species": "Mo(PF3)5", "name": "pentakis(trifluorophosphine)molybdenum", "formula": "F15MoP5", "spin": "singlet", "spins_tried": ["singlet", "triplet", "quintet"], "starts_relaxed": {"by the learned potential": 42, "by DFT, until clearly higher": 6}, "in_PBE0-D3(BJ)": {"bonds_to_the_centre": [{"ligand": "PF3", "count": 4, "distances_Å": {"Mo–P": 2.344}, "bond_order": 0.75, "relaxed_force_constant_N_per_m": 171, "ligand's_intrinsic_charge_e": 0.11}, {"ligand": "PF3", "count": 1, "distances_Å": {"Mo–P": 2.231}, "bond_order": 1.15, "relaxed_force_constant_N_per_m": 271, "ligand's_intrinsic_charge_e": 0.1}], "angles_degrees": {"P–Mo–P": [89, 90, 91, 92, 178]}, "centre's_charge_e": {"intrinsic": -0.55, "Bader": 0.61}, "dipole_moment_D": 1.93, "highest_filled_level_eV": -7.62, "orbital_gap_eV": 4.14, "zero_point_energy_kJ_per_mol": 141.9, "entropy_at_298_K_J_per_mol_K": 713, "strongest_harmonic_infrared_bands_[cm⁻¹,km/mol]": [[498, 712], [849, 737], [860, 711], [895, 614], [916, 1577]], "atoms_Å": "Mo 0.000 0.000 0.000; F 0.243 2.721 2.040; P -0.691 1.550 1.616; F -1.977 2.400 1.393; F -1.032 1.014 3.048; F -0.143 -1.850 -2.874; P 0.682 -1.604 -1.576; F 0.766 -3.087 -1.083; F 2.083 -1.516 -2.250; F 2.721 1.562 1.378; P 2.242 0.280 0.636; F 2.854 -0.776 1.617; F 3.363 0.251 -0.445; F -2.955 -1.618 -0.066; P -2.228 -0.358 -0.645; F -3.340 0.689 -0.340; F -2.573 -0.573 -2.149; F 1.183 2.835 -1.233; P 0.191 1.648 -1.491; F -1.054 2.527 -1.859; F 0.644 1.346 -2.961"}}, {"species": "PF3", "name": "phosphorus trifluoride", "formula": "F3P", "smiles": "FP(F)F", "spin": "singlet"}], "run_times": ["search over shapes, conformers and spins, with the learned potential OrbMol-v2, 3 runs (4 to 25 atoms): 13 to 108 s each on 4 vCPUs (AMD EPYC).", "PBE0-D3(BJ) relaxations and vibrations, in the DFT code, 2 runs (21 to 25 atoms): 2,298 to 2,724 s each on 16 vCPUs (AMD EPYC).", "single points in four functionals, with PBE0's charges and bond orders, in the DFT code, 2 runs (21 to 25 atoms): 364 to 376 s each on 16 vCPUs (AMD EPYC).", "PBE0-D3(BJ) relaxations and vibrations, in the DFT code (4 atoms): 23 s on 4 vCPUs (AMD EPYC).", "single points in four functionals, with PBE0's charges and bond orders, in the DFT code (4 atoms): 13 s on 4 vCPUs (AMD EPYC).", "PBE0 single points without and with spin–orbit coupling, in the DFT code, 2 runs (21 to 25 atoms): 34 to 43 s each on 16 vCPUs (AMD EPYC).", "PBE0 single points without and with spin–orbit coupling, in the DFT code (4 atoms): 4 s on 4 vCPUs (AMD EPYC).", "PBE0-D3(BJ) single points of the two unrelaxed fragments, in the DFT code (21 atoms): 60 s on 16 vCPUs (AMD EPYC)."]}